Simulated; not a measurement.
{"formula": "KNa2YSi6O15", "space_group": "Imma", "property": "point defect", "of": {"defect": "Al on Si's site", "site": ["Si", "16j", 0.1722, 0.1456, 0.4686]}, "method": {"name": "DD-RSH-CAM supercell at one k-point, with the atoms held where r²SCAN left them after a search in PBEsol, and corrected for its size", "program": "VASP 6.6.1, with our DFT code for the band gap and the permittivities, and pydefect 0.10.1 for the correction", "known_error": "Four deep acceptors' levels were 0.4 to 1.2 eV deeper than measured."}, "notes": ["Charges from +1 to −1 were calculated, in a supercell of 100 atoms whose images lie 10.1 Å apart. There, at one mean-value k-point, away from Γ, VASP relaxed twelve defect structures with PBEsol, and then, with r²SCAN, the best at each charge that the defect held. A relaxation stops, often at its first step in the second functional, once it is predicted to gain under 4 meV more in the first or 8 meV in the second, and that gain is counted. One that runs out of steps may have up to 50 meV left. The size correction (after Kumagai and Oba) uses a static permittivity of 5.8 to 7.6 by axis. Of two sites it is on the one that is lowest at a charge of −1, by 0.15 eV in PBEsol. Its other charges were started only there, and on another site its levels may differ.", "Only the nearest neighbours are listed, so longer bonds may be left out.", "In our tests on nine oxides of Zn, Cd or main-group metals, DD-RSH-CAM's gap was always wider than the measured one, by 0.7 eV on average. So this gap may be too wide, and levels may lie nearer one edge or both than is given.", "The remaining notes are on the crystal's structure and ground state.", "The gap in r²SCAN is typically 20 to 30% too narrow, by our tests."], "caution": "Some of these results are doubtful; see the notes after them.", "structure": {"cell": {"a": 8.567, "b": 14.973, "c": 10.611}, "sites": [["K", "4e", 0, 0.25, 0.1803], ["Na", "8g", 0.25, 0.508, 0.25], ["Y", "4a", 0, 0, 0], ["Si", "8h", 0, 0.15, 0.7154], ["Si", "16j", 0.1722, 0.1456, 0.4686], ["O", "4e", 0, 0.25, 0.7749], ["O", "8h", 0, 0.0724, 0.8163], ["O", "8h", 0, 0.1202, 0.408], ["O", "8i", 0.2043, 0.25, 0.429], ["O", "16j", 0.1526, 0.1391, 0.6218], ["O", "16j", 0.1906, 0.0862, 0.0847]], "relaxed_in": "r²SCAN", "starting_structure": "a calculated one from the Materials Project"}, "values": {"host_band_gap_eV": 9.59, "stable_charges": [0, -1], "transition_levels": [{"charges": "0/-1", "above_valence_band_eV": 3.87, "below_conduction_band_eV": 5.72}]}, "ground_state": {"method": "r²SCAN", "program": "our DFT code", "energy_above_hull_meV_per_atom": 0, "magnetic_order": "none"}, "notes_on_the_results": {"notes": ["VASP then ran DD-RSH-CAM on two of the defect's structures and on the perfect cell, with the atoms held. Those are the states that were stable in r²SCAN or might become so, and the hybrid hasn't tested any other charge. The valence-band top is the perfect cell's highest level, moved by r²SCAN's step from its k-point to the true top, and the gap of 9.6 eV is DD-RSH-CAM's by our DFT code. DD-RSH-CAM's share of exact exchange falls from 100% at short range to 41% at long range, which is the inverse of the crystal's electronic permittivity, and is half way between at 0.4 Å.", "As the Fermi level rises through the gap, the defect's charge goes from 0 to −1. (0/−1) lies 3.87 eV above the valence-band top and 5.72 eV below the conduction-band bottom. No positive state was found to be stable in the gap.", "Counting from the valence-band top, the study from r²SCAN's energies, in HSE06's gap of 6.7 eV, has (0/−1) at 1.55 eV. That puts (0/−1) 5.16 eV below HSE06's conduction-band bottom.", "At a charge of −1, it has 4 O at 1.70 to 1.77 Å, where Si had 4 O at 1.58 to 1.65 Å. At a charge of 0, with one unpaired electron and 92% of the atoms' spin on one O, it has 4 O at 1.72 to 1.77 Å, where Si had 4 O at 1.58 to 1.65 Å.", "At a charge of 0, DD-RSH-CAM leaves a force of 1.4 eV/Å, net of any in the perfect cell, on an atom, so that state might gain up to some tenths of an eV by relaxing."]}, "run_times": {"this_property": ["Our DFT code, r²SCAN DFPT permittivity and Born charges with their ground state (50 atoms, 16 k-points, further k-points of its own for the field's response): 48 s on 16 vCPUs (Intel Xeon).", "Our DFT code, RPA@r²SCAN dielectric matrix at one q-point with its ground state (50 atoms, 1 k-point, 2,839 empty bands, 100 eV screening cutoff): 2.4 min on 16 vCPUs (Intel Xeon).", "Our DFT code, DD-RSH-CAM single point (50 atoms, 16 k-points): 98 s on 32 vCPUs (AMD EPYC).", "Our DFT code, DD-RSH-CAM's screened stand-in single point with band energies (50 atoms, 16 k-points, bands at 2 k-points): 4.2 min on 32 vCPUs (Intel Xeon).", "Our DFT code, r²SCAN single point (50 atoms, 16 k-points): 23 s on 4 vCPUs (AMD EPYC).", "Our DFT code, HSE06 single point with band energies (50 atoms, 16 k-points, bands at 2 k-points): 3.1 min on 32 vCPUs (AMD EPYC).", "Our DFT code, r²SCAN single point with band energies (50 atoms, 36 k-points, bands at 4 k-points): 26 s on 16 vCPUs (AMD EPYC).", "Our DFT code, r²SCAN DFPT Γ-point phonons, permittivity and Born charges with their ground state (50 atoms, 16 k-points, further k-points of its own for the field's response): 2.2 min on 16 vCPUs (AMD EPYC).", "pydefect, finite-size charge corrections, 12 runs: 2 to 4 s each on 4 vCPUs, summing to 34 s.", "Its runs, timed or not, include those on the perfect crystal, and the semilocal search for the defect's structures."]}}